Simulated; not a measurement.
{"formula": "Ca2Ni2GaC", "space_group": "Immm", "property": "optical response and colour of a metal", "method": {"name": "r²SCAN", "program": "dft", "known_error": "In our tests on 21 metals, its reflectance near 633 nm missed the measured one by 4 percentage points in the median, but by 19 to 28 in copper, TiN and AuAl₂, and in an earlier test by 38 in VN."}, "notes": ["The spectrum is that of independent particles, without local fields or spin–orbit coupling. The free electrons' damping isn't calculated, but taken as 0.1 eV. The transitions between bands are smeared by 0.1 eV, and their lifetimes, which would smooth peaks and dips, are left out.", "A reflectance is a flat surface's at normal incidence, and the colour is that of its mirror reflection in daylight. They and ε are means over polarisations. The film is free-standing and has that mean ε, and the sunlight is AM1.5G. The sphere is far smaller than the wavelength, and a value for a range is a mean over photon energy. The dip is the lowest clear local minimum from 390 to 750 nm, and its place is only rough.", "The lowest plasmon is taken as the first energy at which ε₁ rises through zero with an ε₂ under 2, or under 5 if that zero is sharp. The strongest peak of energy loss can lie far higher. Over 8 eV ε₁ often grazes zero, so the plasmon can be many eV wide, and another zero could have counted. Its energy hasn't been tested against measurement."], "values": {"unscreened_plasma_energy_of_free_electrons_eV": 3.89, "least_unscreened_plasma_energy_over_polarisations_eV": 1.98, "polarisation_of_plasmon_and_onset": "along b", "lowest_plasmon_eV": 13.63, "interband_onset_eV": null, "reflectance_percent": {"450 nm": 42, "550 nm": 48, "633 nm": 48, "650 nm": 47}, "permittivity_at_633_nm": {"ε1": 0.46, "ε2": 16}, "dip_in_reflectance": {"wavelength_nm": 450, "reflectance_percent": 42}, "interband_ε2": {"0.5 eV": 24, "0.75 eV": 14, "1 eV": 12, "1.25 eV": 11, "1.5 eV": 12, "2 eV": 15, "3 eV": 8.2, "5 eV": 4.1}, "colour_CIELAB": {"L*": 74, "a*": -1, "b*": 5, "C*": 5}, "sunlight_absorbed_by_an_opaque_piece_percent": 51, "daylight_through_a_10_nm_film_percent": 37, "width_of_hyperbolic_range_eV": 0.0, "absorption_of_a_small_sphere_in_water_um2_per_um3": {"400 to 700 nm": 20, "700 to 1350 nm": 8.0}, "mean_interband_ε2_from_800_to_2500_nm": 13}, "structure": {"cell": {"a": 3.992, "b": 6.082, "c": 8.795}, "sites": [["Ca", "4i", 0, 0, 0.3111], ["Ni", "4g", 0, 0.211, 0], ["Ga", "2b", 0, 0.5, 0.5], ["C", "2d", 0.5, 0, 0.5]], "relaxed_in": "r²SCAN", "starting_structure": "a calculated one, made by putting other elements into a structure from the Materials Project or the Crystallography Open Database and relaxing it with the learned potential PET-OMat"}, "ground_state": {"method": "r²SCAN", "program": "dft", "energy_above_hull_meV_per_atom": 0, "magnetic_order": "none"}, "notes_on_the_results": {"notes": ["The free electrons' plasma energy is 3.89 eV (4.3 along a, 4.8 along b and 2.0 along c). The plasmon is given for light polarised along b, where the crystal conducts best. That polarisation's ε₁ first rises through zero at 1.54 eV, but with an ε₂ of 14 that is too damped to count as a plasmon. The lowest zero that is sharp, or has little loss, is the plasmon at 13.63 eV. By axis, the lowest plasmons are: 4.60 eV along a, none under 8 eV (a zero at 1.54 eV is too damped) along b and none under 8 eV (a zero at 0.80 eV is too damped) along c.", "Up to 8 eV, the mean ε₂ of the transitions between bands has local peaks of 16 at 2.0 eV and 5.5 at 6.0 eV. For light polarised along b, the ε₂ of the transitions between bands is already over 1 at 0.3 eV, the lowest energy that is looked at, so no onset is given. A clear window, in which it stays under 1 just above the plasmon, is looked for only where the plasmon lies under 5 eV.", "At 633 nm, by axis, ε is −4.9 + 11i along a, 0.05 + 31i along b and 6.2 + 6.0i along c. Depending on the polarisation, it reflects 55% along a, 60% along b and 28% along c, a contrast of 33 points by the unrounded values.", "Between 0.5 and 5 eV, a small sphere of it in water absorbs with its most prominent peak at 3.67 eV, where its cross-section for each volume is 71 μm² per μm³ and ε is −2.9 + 3.2i for the polarisation that absorbs most. The sphere's plasmon needs ε₁ near −3.5 and a small ε₂.", "From 0.81 eV to 4.59 eV, ε₁ is negative for one polarisation and positive for another, and that is the widest of several such stretches. But to count as hyperbolic it has to be larger in size than ε₂ in both, and no such range is 0.05 eV wide. Within that stretch it comes nearest at 2.97 eV, where ε is −0.59 + 7.4i along a, −7.2 + 9.1i along b and 6.8 + 8.3i along c."]}, "run_times": {"this_property": ["r²SCAN single point with independent-particle optics (6 atoms, 576 k-points, 52 empty bands, k·p interpolation between the k-points): 12 min on 4 vCPUs (AMD EPYC)."]}}